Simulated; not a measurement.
{"formula": "Na10CaSn12", "space_group": "I-43m", "property": "electric field gradients and quadrupole couplings", "method": {"name": "r²SCAN", "program": "dft", "known_error": "In our tests on 74 crystals, 83 quadrupole couplings of various elements lay typically 10% from the measured ones, and within 25% four times in five, though small ones can be far off."}, "notes": ["The gradients are for atoms at rest. Vzz is the tensor's principal value of largest size. A coupling is the size of eQVzz/h, for the isotope's tabulated quadrupole moment Q (Stone, IAEA, INDC(NDS)-0833, 2021). A site's number counts its element's sites in the structure's order.", "Spin–orbit coupling is left out, which can move the gradients at and beside Sn. In our tests it moved some heavy elements' by next to nothing, and Bi's in Bi₂Se₃ by over half."], "values": {"sites": {"Na1": {"Vzz_1e21_V_per_m2": -0.159, "asymmetry": 0.0, "Vzz_axis": "along ⟨111⟩ (towards a neighbouring Ca)", "isotope": "23Na", "quadrupole_coupling_size_MHz": 0.4, "highest_NQR_line_MHz": 0.2}, "Na2": {"Vzz_1e21_V_per_m2": 0.166, "asymmetry": 0.0, "Vzz_axis": "along ⟨100⟩", "isotope": "23Na", "quadrupole_coupling_size_MHz": 0.417, "highest_NQR_line_MHz": 0.208}, "Ca": {"Vzz_1e21_V_per_m2": 0.0}, "Sn": {"Vzz_1e21_V_per_m2": -8.39, "asymmetry": 0.76}}}, "structure": {"cell": {"a": 11.211}, "sites": [["Na", "8c", 0.1937, 0.1937, 0.1937], ["Na", "12d", 0.25, 0.5, 0], ["Ca", "2a", 0, 0, 0], ["Sn", "24g", 0.091, 0.091, 0.7212]], "relaxed_in": "r²SCAN", "starting_structure": "a measured one from the Crystallography Open Database"}, "ground_state": {"method": "r²SCAN", "program": "dft", "energy_above_hull_meV_per_atom": 0, "magnetic_order": "none"}, "notes_on_the_results": {"notes": ["The remaining notes are on the crystal's structure and ground state.", "At its size, the gap in r²SCAN is typically 20 to 40% too narrow, by our tests, and can be under half the real one."]}, "run_times": {"this_property": ["r²SCAN single point with electric field gradients (23 atoms, 4×4×4 k-mesh): 24 s on 4 vCPUs (AMD EPYC)."]}}